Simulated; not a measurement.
{"formula": "YAl2", "space_group": "P6_3/mmc", "property": "electric field gradients and quadrupole couplings", "method": {"name": "r²SCAN", "program": "dft", "known_error": "In our tests on 74 crystals, 83 quadrupole couplings of various elements lay typically 10% from the measured ones, and within 25% four times in five, though small ones can be far off."}, "notes": ["The gradients are for atoms at rest. Vzz is the tensor's principal value of largest size. A coupling is the size of eQVzz/h, for the isotope's tabulated quadrupole moment Q (Stone, IAEA, INDC(NDS)-0833, 2021). A site's number counts its element's sites in the structure's order."], "caution": "Some of these results are doubtful; see the notes after them.", "structure": {"cell": {"a": 5.527, "c": 9.169}, "sites": [["Y", "4f", "1/3", "2/3", 0.0673], ["Al", "2a", 0, 0, 0], ["Al", "6h", 0.8298, 0.6596, 0.25]], "relaxed_in": "r²SCAN", "starting_structure": "a calculated one from the Alexandria database"}, "values": {"sites": {"Y": {"Vzz_1e21_V_per_m2": -0.61, "asymmetry": 0.0}, "Al1": {"Vzz_1e21_V_per_m2": 1.98, "asymmetry": 0.0, "Vzz_axis": "along c", "isotope": "27Al", "quadrupole_coupling_size_MHz": 7.03, "highest_NQR_line_MHz": 2.11}, "Al2": {"Vzz_1e21_V_per_m2": 0.89, "asymmetry": 0.72, "Vzz_axis": "at right angles to c", "isotope": "27Al", "quadrupole_coupling_size_MHz": 3.15, "highest_NQR_line_MHz": 0.874}}}, "ground_state": {"method": "r²SCAN", "program": "dft", "energy_above_hull_meV_per_atom": 16, "magnetic_order": "none"}, "notes_on_the_results": {"notes": ["By Löwdin's projections, Al1's p orbital along the axis of Vzz holds 0.62 electrons, and the two across it 0.83 each on average; Al2's p orbital along the axis of Vzz holds 0.68 electrons, and the two across it 0.82 each on average. These counts move charge from anions to cations, so they compare only between sites with like neighbours, and to about 0.03 electron. In our tests such counts followed large changes of a gradient, but not always those of about 10%.", "At Y, a coarser mesh of k-points may change the gradient by up to a quarter, or by 0.04 × 10²¹ V/m² where it is small.", "The remaining notes are on the crystal's structure and ground state.", "The crystal lies 16 meV per atom above another structure of this formula, one from the Materials Project in space group Fd-3m."]}, "run_times": {"this_property": ["r²SCAN single point with electric field gradients (12 atoms, 1,008 k-points): 5 s on 16 vCPUs (AMD EPYC).", "r²SCAN single point with electric field gradients (12 atoms, 486 k-points): 10 s on 4 vCPUs (AMD EPYC).", "r²SCAN single point (12 atoms, 486 k-points): 13 s on 4 vCPUs (AMD EPYC).", "Together these used 2.9 vCPU-minutes."]}}